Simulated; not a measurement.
{"formula": "Sr2YAlTe5", "space_group": "Cmc2_1", "property": "doping limits", "method": {"name": "r²SCAN+rVV10 supercells of the charged native defects, at one k-point, corrected for their size, and set against HSE06's band edges", "program": "VASP 6.6.1, with our DFT code for the band edges and the permittivity, and pydefect 0.10.1 for the correction", "known_error": "Where two crystals' limits differed by 0.75 eV or more, the one with the lower value had reached the higher measured carrier density in 26 of 26 p-type pairs, mostly against three oxides, and 36 of 47 n-type ones, and in wide gaps the limits can be too hopeful by 0.7 eV or more."}, "notes": ["A limit is the Fermi level at which the first of these native defects costs nothing, and says nothing of whether a dopant dissolves or is shallow.", "The remaining notes are on the crystal's structure and ground state.", "The gap in r²SCAN+rVV10 is typically 20 to 30% too narrow, by our tests.", "With spin–orbit coupling a gap in r²SCAN+rVV10 is usually too narrow, so it needn't be nearer the real one than the gap without."], "caution": "Some of these results are doubtful; see the notes after them.", "values": {"host_band_gap_eV": 1.76, "p_type_limit_above_valence_band_eV": 0.31, "n_type_limit_below_conduction_band_eV": -0.08, "growth_for_these_limits": "the best for each doping"}, "structure": {"cell": {"a": 4.361, "b": 19.802, "c": 13.788}, "sites": [["Sr", "4a", 0, 0.1196, 0], ["Sr", "4a", 0, 0.1237, 0.3566], ["Y", "4a", 0, 0.2044, 0.6563], ["Al", "4a", 0, 0.4393, 0.255], ["Te", "4a", 0, 0.0429, 0.6451], ["Te", "4a", 0, 0.2945, 0.0046], ["Te", "4a", 0, 0.3124, 0.3172], ["Te", "4a", 0, 0.3554, 0.6767], ["Te", "4a", 0, 0.5014, 0.4177]], "relaxed_in": "r²SCAN+rVV10", "starting_structure": "a calculated one from the Alexandria database"}, "ground_state": {"method": "r²SCAN+rVV10", "program": "our DFT code", "energy_above_hull_meV_per_atom": 9, "magnetic_order": "none"}, "notes_on_the_results": {"notes": ["The limits are from vacancies of Sr, Y, Al and Te; interstitial Sr, Y, Al and Te; the antisites Te on Sr, Te on Y, Te on Al, Sr on Te, Y on Te, Y on Sr, Al on Te, Al on Sr and Sr on Y. Of the sites of Te, only three were calculated. Net charges are in brackets, with any spin. With its electrons paired, each is taken at its usual charges, or, if it has none, at growing charges of both signs, up to one that is too great for it, and beyond 4 only as far as its ions' full charges lead. Unpaired electrons are tried where one of those states has a level for them. A listed state needn't be the defect's stable one anywhere in the gap, and at a high charge may include carriers that the host traps beside it. The supercell has 54 atoms, and its images lie 11.9 Å apart. There, at one mean-value k-point, away from Γ, VASP relaxed 160 defect structures with PBEsol, and then, with r²SCAN+rVV10, each defect's best at each charge that it held. A relaxation stops, often at its first step in the second functional, once it is predicted to gain under 4 meV more in the first or 8 meV in the second, and that gain is counted. One that runs out of steps may have up to 50 meV left. The size correction (after Kumagai and Oba) uses a static permittivity of 13.4 to 14.5 by axis.", "Aligned by the mean electrostatic potential, HSE06's valence-band top lies 0.25 eV below r²SCAN+rVV10's, and its conduction-band bottom 0.10 eV above r²SCAN+rVV10's, whose gap is 1.41 eV with the supercell's settings. These values leave out spin–orbit coupling, which narrows the ground state's gap by 0.24 eV. The chemical potentials are bounded by the crystal's competing phases, calculated in our DFT code with r²SCAN+rVV10 at 0 K. Any lower form of its own formula is ignored. These energies put the crystal 9 meV per atom above its competing phases of other formulas, which is within the functional's error, so it is taken as level with them, which narrows the chemical potentials' range or fixes them.", "p-type limit: 0.31 eV, counted from the valence-band top into the gap. With the Fermi level there, Y on Sr (+) costs nothing. This is with chemical potentials, counted from the elements at 0 K, of −4.01 eV for Sr, −4.12 eV for Y, −1.35 eV for Al and −0.07 eV for Te, in equilibrium with solid SrTe from the Materials Project, solid SrAl₂Te₄ (structure by analogy), solid SrY₂Te₄ (structure by analogy) and solid YTe₃ from the Materials Project. The limit depends on how stable solid SrY₂Te₄ really is, for which only a predicted structure was used.", "In that growth, with the Fermi level at the valence-band top, the formation energies, in the order in which the donors would pin it, are −0.31 eV for Y on Sr (+), 0.13 eV for Te on Y (+), 0.91 eV for interstitial Al (3+), 0.74 eV for Te on Sr (2+), 0.95 eV for the Te vacancy (2+), 0.49 eV for Te on Al (+), 2.57 eV for Sr on Te (4+), 2.11 eV for interstitial Y (3+), 3.67 eV for Y on Te (5+), 3.76 eV for Al on Te (5+), 0.86 eV for Te on Sr (+, spin 1/2), 0.90 eV for Al on Sr (+), 3.72 eV for Y on Te (4+, spin 1/2), 1.87 eV for interstitial Al (2+, spin 1/2), 2.92 eV for Sr on Te (3+, spin 1/2), 3.02 eV for Al on Te (3+), 4.03 eV for Al on Te (4+, spin 1/2), 3.43 eV for Y on Te (3+), 2.49 eV for interstitial Sr (2+), 3.01 eV for interstitial Y (2+, spin 1/2), 3.16 eV for Sr on Te (2+), 3.34 eV for Al on Te (2+, spin 1/2), 4.20 eV for Y on Te (2+, spin 1/2), 2.45 eV for the Te vacancy (+, spin 1/2), 4.04 eV for Al on Te (+) and 4.88 eV for Y on Te (+). Where a defect costs more at a greater charge, by these energies it never takes that charge with the Fermi level in the gap. Y on Sr (+) has 7 Te at 3.16 to 3.72 Å, where Sr had 7 Te at 3.33 to 3.77 Å.", "n-type limit: −0.08 eV, counted from the conduction-band bottom into the gap, and so inside the band. Only with the Fermi level there would Sr on Y (−) and the Sr vacancy (2−) cost nothing. By HSE06's edges that is too near the edge to tell whether n-type doping is hindered. This is with chemical potentials, counted from the elements at 0 K, of −3.11 eV for Sr, −2.76 eV for Y, 0.00 eV for Al and −0.97 eV for Te, in equilibrium with elemental Al, solid SrTe from the Materials Project, solid SrAl₂Te₄ (structure by analogy) and solid SrY₂Te₄ (structure by analogy). The limit depends on how stable solid SrAl₂Te₄ and solid SrY₂Te₄ really are, for which only a predicted structure was used.", "In that growth, with the Fermi level at the conduction-band bottom, the formation energies, in the order in which the acceptors would pin it, are 0.08 eV for Sr on Y (−), 0.16 eV for the Sr vacancy (2−), 0.36 eV for the Al vacancy (3−), 0.70 eV for the Y vacancy (3−), 0.90 eV for the Al vacancy (2−, spin 1/2), 2.68 eV for Te on Sr (4−), 1.51 eV for the Y vacancy (2−, spin 1/2), 2.59 eV for Te on Y (3−), 2.71 eV for Te on Sr (3−, spin 1/2), 2.89 eV for Al on Te (3−), 2.00 eV for the Te vacancy (2−), 2.20 eV for Te on Sr (2−), 2.23 eV for Al on Te (2−, spin 1/2), 2.80 eV for interstitial Te (2−), 3.03 eV for Te on Y (2−, spin 1/2), 1.71 eV for the Sr vacancy (−, spin 1/2), 1.90 eV for the Te vacancy (−, spin 1/2), 2.24 eV for Al on Te (−), 2.70 eV for Te on Sr (−, spin 1/2), 3.10 eV for Te on Y (−) and 4.65 eV for Y on Te (−). Where a defect costs more at a greater charge, by these energies it never takes that charge with the Fermi level in the gap. Sr on Y (−) has 6 Te at 3.19 to 3.37 Å and 2 Al at 3.86 Å, where Y had 6 Te at 3.00 to 3.20 Å and 2 Al at 3.83 Å.", "Te on Sr (4+), Te on Sr (3+), Te on Y (3+), Te on Y (2+), Te on Al (3+) and Te on Al (2+) are left out, since each doesn't hold that charge here, and takes electrons from the valence band or from distant atoms. Interstitial Te (−), Te on Y (5−), Te on Y (4−), Sr on Te (2−), Sr on Te (−), Y on Te (3−) and Y on Te (2−) are left out, since each doesn't hold that charge here, and gives electrons to the conduction band or to distant atoms. Whether a defect holds a charge was tested only in PBEsol or r²SCAN, so a state that is left out might be held with the Fermi level between r²SCAN's band edge and HSE06's. The n-type limit lies beyond r²SCAN's own band edge, so such a state could pin the Fermi level sooner. A hole or an electron in a wide orbital that is made of a band's own states is taken to move with that band's edge from r²SCAN to HSE06. The formation energies above include that change, which is 0.10 eV for the Te vacancy (+, spin 1/2), 0.25 eV for the Sr vacancy (−, spin 1/2) and 0.21 eV for Y on Te (−)."]}, "run_times": {"this_property": ["Our DFT code, r²SCAN single point, 2 runs (18 atoms): 27 s (20 k-points) and 69 s (80 k-points) on 4 vCPUs (AMD EPYC).", "Our DFT code, r²SCAN single point with band energies (18 atoms, 20 k-points, bands at 54 k-points): 29 s on 16 vCPUs (AMD EPYC).", "Our DFT code, r²SCAN single point with band energies, 3 runs (18 atoms): from 31 s (20 k-points, bands at 10 k-points) to 64 s (60 k-points, bands at 4 k-points) on 4 vCPUs, summing to 2.1 min.", "Our DFT code, HSE06 single point (18 atoms, 24 k-points): 4.6 min on 32 vCPUs (Intel Xeon).", "Our DFT code, r²SCAN DFPT Γ-point phonons, permittivity and Born charges with their ground state (18 atoms, 24 k-points, 162-point k-mesh for the density and further k-points of its own for the field's response): 4.7 min on 16 vCPUs (Intel Xeon).", "pydefect, finite-size charge corrections, 207 runs: 1 to 5 s each on 4 vCPUs, summing to 7.5 min.", "Its runs, timed or not, include those on the perfect crystal, and any on an element, but not those behind its hull of competing phases."]}}